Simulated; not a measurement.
{"formula": "HfZr3Ni2", "space_group": "P4mm", "property": "plasma frequency and Fermi velocity", "method": {"name": "r²SCAN", "program": "The DFT code and BoltzTraP2 26.3.1", "known_error": "In our tests on 28 metals, its plasma frequencies missed the measured ones by 13% in the median and were mostly too high, most of all in the magnets Fe and FeSn, at 1.7 and 2.6 times the measured."}, "notes": ["BoltzTraP2 interpolated the bands from 1100 irreducible k-points. The sums over the Fermi surface are at 300 K, without spin–orbit coupling, averaged over magnetic domains. The plasma frequency is Drude's, unscreened. All electrons are taken to have one mean free path λ, which isn't calculated. Correlations that make electrons heavier are left out.", "These are the figures of the magnetic order that is given, and can change much with that order."], "caution": "The crystal's structure or ground state is in some doubt; see the notes after the results.", "values": {"plasma_frequency_eV": 3.65, "rms_fermi_velocity_1e5_m_per_s": 3.57, "resistivity_times_mean_free_path_1e-16_ohm_m2": 14.8, "lowest_plasma_frequency_eV": 3.6, "highest_plasma_frequency_eV": 3.74, "resistivity_times_mean_free_path_along_best_axis_1e-16_ohm_m2": 14.2, "resistivity_times_mean_free_path_along_worst_axis_1e-16_ohm_m2": 15.1}, "structure": {"cell": {"a": 3.211, "c": 10.667}, "sites": [["Hf", "1a", 0, 0, 0], ["Zr", "1a", 0, 0, 0.3001], ["Zr", "1b", 0.5, 0.5, 0.4998], ["Zr", "1b", 0.5, 0.5, 0.8041], ["Ni", "1a", 0, 0, 0.6496], ["Ni", "1b", 0.5, 0.5, 0.1441]], "relaxed_in": "r²SCAN", "starting_structure": "a calculated one from the Open Quantum Materials Database"}, "ground_state": {"method": "r²SCAN", "program": "dft", "energy_above_hull_meV_per_atom": 72, "magnetic_order": "antiferromagnetic"}, "notes_on_the_results": {"notes": ["The plasma frequency is 3.60 eV in the ab plane and 3.74 along c, with a root mean square of 3.65. On their own k-mesh, these sums have 0.73 states per eV and atom at the Fermi level.", "The resistivity times λ is 15.1 × 10⁻¹⁶ Ω m² in the ab plane and 14.2 along c, with a harmonic mean of 14.8.", "The remaining notes are on the crystal's structure and ground state.", "Another structure of this formula, one from OQMD in space group Fmm2, lies 60 meV per atom below the crystal.", "Only some starts reach its moments, and DFT often gives such a metal moments that the real one lacks, so this one's may not be real."]}, "run_times": {"this_property": ["r²SCAN single point with band energies, 9 runs (12 atoms, 384 k-points, spin-polarised): from 44 s (bands at 72 k-points) to 2.7 min (bands at 320 k-points) on 16 vCPUs, summing to 13 min.", "BoltzTraP2, band interpolation and Boltzmann transport, 4 runs (12 atoms): from 6 s (18 bands, 72 irreducible k-points) to 13 s (20 bands, 1,100 irreducible k-points) on 4 vCPUs (AMD EPYC), summing to 32 s.", "Together these used 3.4 vCPU-hours."]}}